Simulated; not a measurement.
{"formula": "SrAlNbO5", "space_group": "C2/c", "property": "infrared spectrum", "method": {"name": "r²SCAN, from the harmonic vibrations at Γ and the Born charges", "program": "dft", "known_error": "In our tests of r²SCAN on 200 measured infrared and Raman lines of 41 crystals, half of the frequencies were within 1.6% and nine in ten within 7%, soft ones worst, but no intensity was compared with a measurement."}, "notes": ["By symmetry, the optical modes are 9Ag + 12Bg, seen in Raman spectra alone; and 11Au + 13Bu, seen in infrared spectra alone.", "Only a few kinds of bond are examined in naming a mode's motion, so it may also stretch others.", "The lines are at their harmonic, transverse frequencies. Stability away from Γ wasn't calculated. Intensities are areas, averaged over directions and for a mole of the formula as it's written. A relative one has the largest as 100, and is null where symmetry forbids the line. Brackets give the direction of the field that is absorbed. Only the main shares of the kinetic energy are given.", "The remaining notes are on the crystal's structure and ground state.", "In a wide-gap oxide of Ti, V, Nb, Ta, Mo or W, the gap in r²SCAN is typically 0 to 15% below the measured edge of absorption, by our tests."], "caution": "Some of these results are doubtful; see the notes after them.", "values": {"infrared_active_lines": 24, "strongest_line_cm-1": 301, "its_intensity_km_per_mol": 1279, "total_intensity_km_per_mol": 10669, "highest_polar_longitudinal_frequency_cm-1": 865, "lines": [{"frequency_cm-1": 62, "symmetry": "Bu (⊥ b)", "relative_intensity": 62, "raman_active": false, "kinetic_energy": "O 35%, Sr 34%, Nb 23%"}, {"frequency_cm-1": 67, "symmetry": "Bg", "relative_intensity": null, "raman_active": true, "kinetic_energy": "Sr 91%"}, {"frequency_cm-1": 67, "symmetry": "Bu (⊥ b)", "relative_intensity": 44, "raman_active": false, "kinetic_energy": "Nb 64%, Sr 31%"}, {"frequency_cm-1": 112, "symmetry": "Bg", "relative_intensity": null, "raman_active": true, "kinetic_energy": "O 78%, Al 16%"}, {"frequency_cm-1": 147, "symmetry": "Ag", "relative_intensity": null, "raman_active": true, "kinetic_energy": "Sr 71%, O 23%"}, {"frequency_cm-1": 149, "symmetry": "Au (∥ b)", "relative_intensity": 0, "raman_active": false, "kinetic_energy": "Nb 51%, O 32%"}, {"frequency_cm-1": 153, "symmetry": "Bu (⊥ b)", "relative_intensity": 21, "raman_active": false, "kinetic_energy": "Sr 41%, O 31%, Nb 20%"}, {"frequency_cm-1": 163, "symmetry": "Bg", "relative_intensity": null, "raman_active": true, "kinetic_energy": "Sr 94%"}, {"frequency_cm-1": 190, "symmetry": "Bu (⊥ b)", "relative_intensity": 20, "raman_active": false, "kinetic_energy": "O 47%, Nb 33%, Sr 18%"}, {"frequency_cm-1": 207, "symmetry": "Bg", "relative_intensity": null, "raman_active": true, "kinetic_energy": "O 89%"}, {"frequency_cm-1": 211, "symmetry": "Au (∥ b)", "relative_intensity": 2, "raman_active": false, "kinetic_energy": "Sr 45%, O 33%, Nb 19%"}, {"frequency_cm-1": 225, "symmetry": "Bu (⊥ b)", "relative_intensity": 5, "raman_active": false, "kinetic_energy": "O 75%"}, {"frequency_cm-1": 242, "symmetry": "Ag", "relative_intensity": null, "raman_active": true, "kinetic_energy": "O 63%, Sr 27%"}, {"frequency_cm-1": 262, "symmetry": "Au (∥ b)", "relative_intensity": 8, "raman_active": false, "kinetic_energy": "O 54%, Nb 43%"}, {"frequency_cm-1": 270, "symmetry": "Bu (⊥ b)", "relative_intensity": 7, "raman_active": false, "kinetic_energy": "O 72%, Nb 21%"}, {"frequency_cm-1": 277, "symmetry": "Au (∥ b)", "relative_intensity": 25, "raman_active": false, "kinetic_energy": "O 57%, Nb 30%"}, {"frequency_cm-1": 280, "symmetry": "Ag", "relative_intensity": null, "raman_active": true, "kinetic_energy": "O 86%"}, {"frequency_cm-1": 284, "symmetry": "Bg", "relative_intensity": null, "raman_active": true, "kinetic_energy": "O 72%, Al 27%"}, {"frequency_cm-1": 301, "symmetry": "Bu (⊥ b)", "relative_intensity": 100, "raman_active": false, "kinetic_energy": "O 72%, Nb 24%"}, {"frequency_cm-1": 320, "symmetry": "Au (∥ b)", "relative_intensity": 32, "raman_active": false, "kinetic_energy": "O 66%, Nb 29%"}, {"frequency_cm-1": 328, "symmetry": "Bu (⊥ b)", "relative_intensity": 12, "raman_active": false, "kinetic_energy": "O 75%, Nb 19%"}, {"frequency_cm-1": 343, "symmetry": "Ag", "relative_intensity": null, "raman_active": true, "kinetic_energy": "O 100%"}, {"frequency_cm-1": 350, "symmetry": "Bg", "relative_intensity": null, "raman_active": true, "kinetic_energy": "O 75%, Al 25%"}, {"frequency_cm-1": 379, "symmetry": "Au (∥ b)", "relative_intensity": 33, "raman_active": false, "kinetic_energy": "O 84%, Nb 16%"}, {"frequency_cm-1": 380, "symmetry": "Bg", "relative_intensity": null, "raman_active": true, "kinetic_energy": "O 84%, Al 15%"}, {"frequency_cm-1": 415, "symmetry": "Au (∥ b)", "relative_intensity": 16, "raman_active": false, "kinetic_energy": "O 78%, Nb 19%"}, {"frequency_cm-1": 431, "symmetry": "Ag", "relative_intensity": null, "raman_active": true, "kinetic_energy": "O 95%"}, {"frequency_cm-1": 437, "symmetry": "Bu (⊥ b)", "relative_intensity": 51, "raman_active": false, "kinetic_energy": "Al 43%, O 39%, Nb 17%"}, {"frequency_cm-1": 481, "symmetry": "Au (∥ b)", "relative_intensity": 12, "raman_active": false, "kinetic_energy": "O 56%, Nb 34%"}, {"frequency_cm-1": 481, "symmetry": "Ag", "relative_intensity": null, "raman_active": true, "kinetic_energy": "O 78%, Al 22%"}, {"frequency_cm-1": 496, "symmetry": "Bg", "relative_intensity": null, "raman_active": true, "kinetic_energy": "O 67%, Al 32%"}, {"frequency_cm-1": 499, "symmetry": "Bu (⊥ b)", "relative_intensity": 80, "raman_active": false, "kinetic_energy": "O 70%, Al 24%"}, {"frequency_cm-1": 509, "symmetry": "Au (∥ b)", "relative_intensity": 1, "raman_active": false, "kinetic_energy": "O 56%, Nb 22%, Al 22%"}, {"frequency_cm-1": 515, "symmetry": "Ag", "relative_intensity": null, "raman_active": true, "kinetic_energy": "O 85%"}, {"frequency_cm-1": 522, "symmetry": "Bu (⊥ b)", "relative_intensity": 62, "raman_active": false, "kinetic_energy": "O 89%"}, {"frequency_cm-1": 526, "symmetry": "Bg", "relative_intensity": null, "raman_active": true, "kinetic_energy": "O 76%, Al 23%"}, {"frequency_cm-1": 660, "symmetry": "Bu (⊥ b)", "relative_intensity": 100, "raman_active": false, "kinetic_energy": "O 66%, Al 34%", "motion": "stretches Al–O"}, {"frequency_cm-1": 683, "symmetry": "Bg", "relative_intensity": null, "raman_active": true, "kinetic_energy": "O 82%, Al 18%", "motion": "stretches Al–O"}, {"frequency_cm-1": 686, "symmetry": "Au (∥ b)", "relative_intensity": 98, "raman_active": false, "kinetic_energy": "O 62%, Al 38%", "motion": "stretches Al–O"}, {"frequency_cm-1": 698, "symmetry": "Bg", "relative_intensity": null, "raman_active": true, "kinetic_energy": "O 72%, Al 28%", "motion": "stretches Al–O"}, {"frequency_cm-1": 704, "symmetry": "Bu (⊥ b)", "relative_intensity": 41, "raman_active": false, "kinetic_energy": "O 71%, Al 29%", "motion": "stretches Al–O"}, {"frequency_cm-1": 717, "symmetry": "Ag", "relative_intensity": null, "raman_active": true, "kinetic_energy": "O 71%, Al 29%", "motion": "stretches Al–O"}, {"frequency_cm-1": 773, "symmetry": "Au (∥ b)", "relative_intensity": 0, "raman_active": false, "kinetic_energy": "O 96%", "motion": "stretches Al–O"}, {"frequency_cm-1": 831, "symmetry": "Ag", "relative_intensity": null, "raman_active": true, "kinetic_energy": "O 99%", "motion": "stretches Al–O"}, {"frequency_cm-1": 916, "symmetry": "Bg", "relative_intensity": null, "raman_active": true, "kinetic_energy": "O 92%"}]}, "structure": {"cell": {"a": 6.871, "b": 9.131, "c": 7.438, "beta": 114.37}, "sites": [["Sr", "4e", 0, 0.3313, 0.25], ["Al", "4e", 0, 0.6863, 0.25], ["Nb", "4a", 0, 0, 0], ["O", "4e", 0, 0.0639, 0.25], ["O", "8f", 0.0941, 0.2031, 0.6068], ["O", "8f", 0.1978, 0.4355, 0.9063]], "relaxed_in": "r²SCAN", "starting_structure": "a calculated one from the Alexandria database"}, "ground_state": {"method": "r²SCAN", "program": "dft", "energy_above_hull_meV_per_atom": 21, "magnetic_order": "none"}, "notes_on_the_results": {"notes": ["The second strongest line, at 660 cm⁻¹, is 100% as strong as the strongest, so a small error could make them change places.", "The Born charges, as means over directions and each element's atoms, are 2.48 for Sr, 3.15 for Al, 6.98 for Nb and −2.52 for O. A line's dipole needn't follow from the mean Born charges, since their principal values run from 5.62 to 8.89 for Nb and from −6.51 to −1.03 for O."]}, "run_times": {"this_property": ["r²SCAN DFPT Γ-point phonons, permittivity and Born charges with their ground state (16 atoms, 45 k-points, further k-points of its own for the field's response): 57 s on 16 vCPUs (Intel Xeon).", "r²SCAN DFPT Γ-point phonons with their ground state (16 atoms, 180 k-points): 97 s on 16 vCPUs (Intel Xeon).", "Together these used 41 vCPU-minutes."]}}